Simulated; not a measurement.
{"formula": "In2GeSe", "space_group": "I-42d", "property": "refractive index and optical absorption", "method": {"name": "r²SCAN+rVV10 by independent particles, moved to HSE06's gap, without excitons, local fields, phonons or spin–orbit coupling", "program": "dft", "known_error": "In our tests on 54 crystals with direct gaps over 1.2 eV, it missed the refractive index measured below the gap by 3% on average, while Abbe numbers were about a quarter too high, and absorption near the edge was often only half the measured."}, "caution": "Some of these results are doubtful; see the notes after them.", "structure": {"cell": {"a": 6.122, "c": 12.458}, "sites": [["In", "8d", 0.2283, 0.25, 0.125], ["Ge", "4a", 0, 0, 0], ["Se", "4b", 0, 0, 0.5]], "relaxed_in": "r²SCAN+rVV10", "starting_structure": "a calculated one from the Alexandria database"}, "values": {"refractive_index_at_long_wavelengths": 3.52, "electronic_permittivity": 12.4, "refractive_index_at_589_nm": 4.42, "refractive_index_at_589_nm_by_polarisation": {"across c": 4.36, "along c": 4.54}, "birefringence_at_long_wavelengths": 0.109, "birefringence_at_589_nm": 0.182, "abbe_number": null, "onset_of_direct_absorption_at_1_per_μm_eV": 0.56, "onset_above_band_gap_eV": 0.07, "onset_of_direct_absorption_at_10_per_μm_eV": 1.81, "direct_absorption_at_589_nm_per_μm": 22, "efficiency_of_an_ideal_solar_cell_0.5_μm_thick_by_direct_absorption_percent": 13.5}, "ground_state": {"method": "r²SCAN+rVV10", "program": "dft", "energy_above_hull_meV_per_atom": 15, "magnetic_order": "none"}, "notes_on_the_results": {"notes": ["Every transition is moved up by 0.27 eV, which makes the least direct gap 0.49 eV, as in HSE06. That is also its band gap.", "The transition across r²SCAN+rVV10's least direct gap, at Γ, is allowed: its Kane energy 2|p|²/m is 13.05 eV, as a mean over polarisations. That is summed over the 3 transitions within about 0.03 eV of the lowest.", "The polarisations' onsets lie close together: their spread, from where one reaches 1 per μm to where all do, is 0.01 eV.", "Up to 7 eV, the mean ε₂, smoothed, has peaks of 13 at 2.3 eV and 14 at 4.4 eV.", "Light of 589 nm lies above the direct gap, so the index there is the real part of a complex one, which we haven't tested and which can change fast with the wavelength. The mean index doesn't rise from 656 nm to 486, where it is 4.10 and 3.49, so it has no Abbe number.", "Sunlight (AM1.5G) offers 66.8 mA/cm² above the band gap of 0.49 eV, of which a film 500 nm thick on a mirror, with no reflection at its front, absorbs 62.9. With only the radiative loss of a perfect absorber with that gap, a film's efficiency would be 13.5%. That is as uncertain as the absorption near the edge.", "The shift exceeds the gap that it corrects, so the strength of the absorption near the edge is uncertain.", "Spin–orbit coupling, which is left out, narrows the least direct gap by 0.10 eV, and may move the onsets by as much.", "The onsets share the error of HSE06's gap. In our tests on 27 semiconductors to which it gave under 1 eV, HSE06 missed the measured gap by 0.2 eV on average.", "The remaining notes are on the crystal's structure and ground state.", "In r²SCAN+rVV10, a gap as narrow as this crystal's is often half the real one, or less."]}, "run_times": {"this_property": ["HSE06 single point with band energies, 2 runs (8 atoms, 75 k-points): 26 s (bands at 2 k-points) and 75 s (bands at 3 k-points) on 16 vCPUs (AMD EPYC).", "r²SCAN+rVV10 single point with independent-particle optics, 2 runs (8 atoms, 147 k-points): 36 s (1 k-point for the optics, 11 empty bands) and 4.8 min (42 empty bands) on 4 vCPUs (AMD EPYC).", "Together these used 49 vCPU-minutes."]}}